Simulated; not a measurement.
{"formula": "ZnSeO4", "space_group": "Cmcm", "property": "lattice thermal conductivity", "of": {"temperature_K": 300}, "method": {"name": "the phonons' Boltzmann equation with three-phonon, four-phonon and isotope scattering, and wave-like tunnelling between branches, on forces from r²SCAN", "program": "The DFT code, phono3py 4.13 and FourPhonon 1.3, with our own scripts for the force constants", "known_error": "In our test of r²SCAN near 300 K on 44 crystals that are bonded in three dimensions, it lay typically 13% above single crystals' measured values and 50% above polycrystals', and one in ten was off by a factor of 2."}, "notes": ["The crystal is taken as perfectly ordered, and any mixing of its elements on one kind of site, as in a solid solution, would usually lower the conductivity, and greatly if their masses differ widely.", "The conductivity is a mean over directions, for the perfect lattice as it is at 0 K, whether or not that survives to this temperature.", "The force constants were fitted to the forces in 118 randomly displaced supercells, with Born charges found by perturbation theory with r²SCAN.", "The strongest bonds set the cubic forces' share, which says little of a loosely held atom.", "The carriers' medians are weighted by the heat that each mode carries, and that of the free path needn't be the product of the other two. These medians follow whichever modes still carry the heat, so more scattering can raise them.", "Branches are counted from the lowest at each wavevector.", "The phonons' mesh has 630 wavevectors, and a listed mode's share of the heat is that of all its equivalent wavevectors together. The modes nearest Γ also stand for the longer waves that the mesh misses, so their shares, and those of the lowest frequencies, depend on the mesh.", "Tunnelling between branches is in the conductivity, and is left out of the shares of the heat and of the medians.", "An element's sites are numbered in the order in which the structure lists them.", "Wavevectors q are in the reciprocal axes of the conventional cell.", "The remaining notes are on the crystal's structure and ground state.", "The gap in r²SCAN is typically 20 to 30% too narrow, by our tests."], "structure": {"cell": {"a": 5.482, "b": 8.143, "c": 6.526}, "sites": [["Zn", "4a", 0, 0, 0], ["Se", "4c", 0, 0.3509, 0.25], ["O", "8f", 0, 0.2437, 0.0391], ["O", "8g", 0.2456, 0.4723, 0.25]], "relaxed_in": "r²SCAN", "starting_structure": "a calculated one from the Open Quantum Materials Database"}, "values": {"conductivity_W_per_m_K": 3.3, "conductivity_by_axis_W_per_m_K": {"a": 4.1, "b": 3.0, "c": 2.7}, "isotopically_pure_conductivity_W_per_m_K": 3.3, "conductivity_in_100_nm_grains_W_per_m_K": 2.7, "conductivity_by_axis_within_one_100_nm_grain_W_per_m_K": {"a": 3.4, "b": 2.2, "c": 2.3}, "frequency_below_which_heat_is_carried_in_100_nm_grains_cm-1": {"50%": 80, "90%": 226}, "percent_of_heat_by_the_lowest_three_branches_in_100_nm_grains": 62, "lattice_thermal_diffusivity_mm2_per_s": 1.3, "isochoric_heat_capacity_MJ_per_m3_K": 2.52, "heat_carriers": {"median_free_path_nm": 14, "median_speed_km_per_s": 2.6, "median_lifetime_ps": 4.4, "percent_of_heat_capacity_that_carries_half_the_heat": 1.4}, "frequency_below_which_heat_is_carried_cm-1": {"50%": 65, "90%": 205}, "percent_of_heat_by_frequency_cm-1": {"0 to 50": 34, "50 to 100": 37, "100 to 150": 13, "150 to 200": 6, "200 to 250": 4, "250 to 300": 1, "300 to 350": 1, "over 350": 5}, "percent_of_heat_by_branch": {"1": 24, "2": 24, "3": 21, "4": 6, "5": 2, "6": 2, "7 to 36": 20}, "modes_that_carry_the_most_heat": [{"branch": 3, "at": "q = (0, 1/5, 0)", "equivalent_wavevectors": 2, "frequency_cm-1": 39, "speed_km_per_s": 4.7, "lifetime_ps": 35, "percent_of_heat": 4.9}, {"branch": 1, "at": "q = (1/9, 0, 1/7)", "equivalent_wavevectors": 4, "frequency_cm-1": 29, "speed_km_per_s": 2.8, "lifetime_ps": 54, "percent_of_heat": 3.8}, {"branch": 3, "at": "q = (1/9, 1/5, 0)", "equivalent_wavevectors": 4, "frequency_cm-1": 57, "speed_km_per_s": 5.5, "lifetime_ps": 8.0, "percent_of_heat": 2.3}, {"branch": 2, "at": "q = (1/9, 1/5, 0)", "equivalent_wavevectors": 4, "frequency_cm-1": 31, "speed_km_per_s": 2.9, "lifetime_ps": 25, "percent_of_heat": 2.1}, {"branch": 2, "at": "q = (1/9, 1/5, 1/7)", "equivalent_wavevectors": 8, "frequency_cm-1": 39, "speed_km_per_s": 2.9, "lifetime_ps": 13, "percent_of_heat": 1.9}, {"branch": 1, "at": "q = (1/9, 0, 0)", "equivalent_wavevectors": 2, "frequency_cm-1": 19, "speed_km_per_s": 2.8, "lifetime_ps": 44, "percent_of_heat": 1.7}, {"branch": 1, "at": "q = (0, 1/5, 1/7)", "equivalent_wavevectors": 4, "frequency_cm-1": 27, "speed_km_per_s": 2.5, "lifetime_ps": 26, "percent_of_heat": 1.6}, {"branch": 3, "at": "q = (0, 1/5, 1/7)", "equivalent_wavevectors": 4, "frequency_cm-1": 52, "speed_km_per_s": 4.4, "lifetime_ps": 8.1, "percent_of_heat": 1.6}], "heat_capacity_weighted_anharmonic_linewidth_percent_of_frequency": 3.5, "cubic_forces_at_classical_thermal_displacements_percent_of_harmonic": 15, "four_phonon_percent_of_heat_carrying_phonons_scattering": 11, "tunnelling_percent_of_conductivity": 9}, "ground_state": {"method": "r²SCAN", "program": "dft", "energy_above_hull_meV_per_atom": 0, "magnetic_order": "none"}, "notes_on_the_results": {"notes": ["The conductivity would be 14% higher without four-phonon scattering, and unchanged in the relaxation-time approximation.", "Our own correction for the longest sound waves, which phono3py's mesh samples poorly, gives 12% of the conductivity.", "The grains' walls are taken to scatter every phonon. The conductivity in grains includes 0.31 W/(m K) of tunnelling, which was calculated again with the walls' scattering added to the modes' widths. The values by axis within one grain include tunnelling.", "Tunnelling isn't calculated again for the mean values without four-phonon scattering and with one isotope of each element, but is held at 0.31 W/(m K).", "By the fitted force constants, the lowest optical mode at Γ is 91 cm⁻¹, moving the atoms mostly along a, with 97% of its kinetic energy on Zn; and the lowest mode of the waves that double the cell, at q = (0, 0, 1/2), is 64 cm⁻¹, moving the atoms mostly along a, with 57% of its kinetic energy on Zn, 25% on Se and 18% on O (13% on O2). A mode can be low because its atoms are heavy, so these shares needn't show which atom is held most loosely.", "A separate calculation of its harmonic spectrum, by frozen waves, found no imaginary mode at its own wavevectors."]}, "run_times": {"this_property": ["Drawing of randomly displaced supercells: 3 s on 4 vCPUs (AMD EPYC).", "r²SCAN single point, 110 runs: from 10 s (36 atoms, 6 k-points) to 29 s (36 atoms, 18 k-points) on 4 vCPUs (AMD EPYC), summing to 36 min.", "r²SCAN single point, 12 runs: from 8 s (48 atoms, 12 k-points) to 14 s (60 atoms, 12 k-points) on 16 vCPUs (AMD EPYC), summing to 1.9 min.", "r²SCAN DFPT permittivity and Born charges with their ground state (12 atoms, 60 k-points, further k-points of its own for the field's response): 11 s on 16 vCPUs (AMD EPYC).", "phono3py and FourPhonon, phonon Boltzmann transport with three-phonon scattering and randomly sampled four-phonon processes, after a fit of force constants to given forces (12 atoms, 630 three-phonon q-points): 4.5 min on 16 vCPUs (AMD EPYC).", "Together these used 4.2 vCPU-hours."]}}